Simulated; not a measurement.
{"formula": "YB6", "space_group": "Pm-3m", "property": "sound speeds, the Debye temperature, and rough estimates of the thermal conductivity", "method": {"name": "Christoffel's equation for sound, starting from the crystal as relaxed in rev-vdW-DF2", "program": "VASP 6.6.1", "run_in": "rev-vdW-DF2", "by_quantity": ["Debye temperature, longitudinal speed of sound, transverse speed of sound: rev-vdW-DF2, from the elastic constants"], "in_general": "The elastic constants, from strained cells in the ground state's own method, give the speeds and the Debye temperature. Cahill's model gives the conductivity of a glass, and Slack's formula a rough one for the crystal, with no scattering calculated and the anharmonicity guessed from Poisson's ratio. In our test on 51 measured crystals, with r²SCAN's elastic constants, Slack's was typically off by a factor of 2.6, either way. The ground state's own program gives the stresses. Our own scripts fit the elastic constants to them, and apply the published formulas."}, "values": {"longitudinal_sound_speed_of_a_polycrystal_in_km/s": 8.58, "shear_sound_speed_of_a_polycrystal_in_km/s": 4.55, "Debye_mean_of_the_sound_speeds_in_km/s": 4.56, "highest_sound_speed_in_any_direction_in_km/s": 11.09, "lowest_sound_speed_in_any_direction_in_km/s": 2.94, "acoustic_impedance_of_a_polycrystal_in_MRayl": 32.1, "Debye_temperature_from_the_elastic_constants_in_K": 635, "least_lattice_thermal_conductivity_at_300_K_by_Cahill's_model_in_W/(m_K)": 1.53, "lattice_thermal_conductivity_at_300_K_by_Slack's_formula_in_W/(m_K)": null}, "structure": {"cell": {"a": 4.087}, "sites": [["Y", "1a", 0, 0, 0], ["B", "6f", 0.1986, 0.5, 0.5]], "relaxed_in": "rev-vdW-DF2", "starting_structure": "a calculated one from the Materials Project"}, "notes_on_the_results": {"notes": ["Sound, from the elastic constants by VASP's rev-vdW-DF2: in a polycrystal 8.58 km/s lengthwise and 4.55 in shear, from a bulk modulus of 172 GPa, a shear modulus of 77.4 GPa and a density of 3.74 g/cm³. Its acoustic impedance is 32.1 MRayl.", "The three waves' speeds in km/s are 11.09, 2.94 and 2.94 along a. Over all directions they range from 2.94 to 11.09.", "Debye temperature: 635 K, from a mean speed of 4.56 km/s, which is over the single crystal's directions and weights the slowest waves most.", "Cahill's model gives 1.53 W/(m K) at 300 K for the conductivity that its lattice would have as a glass, which is roughly the least that it could have.", "In rev-vdW-DF2 it is a metal, whose electrons carry and scatter heat, so Slack's estimate is left out."]}, "run_times": {"this_calculation": ["The learned potential PET-OMat, finite-difference Hessian to precondition DFT's relaxation, 2 runs (7 atoms): 5 s each on 4 vCPUs (AMD EPYC).", "VASP, rev-vdW-DF2 relaxation in a fixed cell for the elastic constants, 2 runs (7 atoms, 17×17×17 k-mesh, 3 steps): 4.8 to 11 min each on 16 vCPUs (Intel Xeon).", "Together these used 4.2 vCPU-hours."]}}